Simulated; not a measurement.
{"formula": "La6Sb2As3Se", "space_group": "C2/m", "property": "plasma frequency and Fermi velocity", "method": {"name": "r²SCAN+rVV10", "program": "The DFT code and BoltzTraP2 26.3.1", "known_error": "In our tests on 28 metals, its plasma frequencies missed the measured ones by 13% in the median and were mostly too high, most of all in the magnets Fe and FeSn, at 1.7 and 2.6 times the measured."}, "notes": ["BoltzTraP2 interpolated the bands from 1171 irreducible k-points. The sums over the Fermi surface are at 300 K, without spin–orbit coupling. The plasma frequency is Drude's, unscreened. All electrons are taken to have one mean free path λ, which isn't calculated. Correlations that make electrons heavier are left out."], "structure": {"cell": {"a": 19.376, "b": 4.435, "c": 8.897, "beta": 103.57}, "sites": [["La", "4i", 0.1634, 0, 0.0916], ["La", "4i", 0.168, 0, 0.5735], ["La", "4i", 0.4963, 0, 0.7544], ["Sb", "4i", 0.3346, 0, 0.169], ["As", "2a", 0, 0, 0], ["As", "4i", 0.3338, 0, 0.6651], ["Se", "2c", 0, 0, 0.5]], "relaxed_in": "r²SCAN+rVV10", "starting_structure": "a calculated one from the Alexandria database"}, "values": {"plasma_frequency_eV": 2.68, "rms_fermi_velocity_1e5_m_per_s": 6.19, "resistivity_times_mean_free_path_1e-16_ohm_m2": 43.1, "lowest_plasma_frequency_eV": 2.51, "highest_plasma_frequency_eV": 2.8, "resistivity_times_mean_free_path_along_best_axis_1e-16_ohm_m2": 38.9, "resistivity_times_mean_free_path_along_worst_axis_1e-16_ohm_m2": 50.6}, "ground_state": {"method": "r²SCAN+rVV10", "program": "dft", "energy_above_hull_meV_per_atom": 18, "magnetic_order": "none"}, "notes_on_the_results": {"notes": ["The plasma frequency is 2.80 eV along b, 2.72 at 13° from the normal to the ab plane and 2.51 at 13° from a, with a root mean square of 2.68. On their own k-mesh, these sums have 0.22 states per eV and atom at the Fermi level.", "The resistivity times λ is 38.9 × 10⁻¹⁶ Ω m² along b, 41.6 at 8° from the normal to the ab plane and 50.6 at 8° from a, with a harmonic mean of 43.1."]}, "run_times": {"this_property": ["r²SCAN+rVV10 single point with band energies, 7 runs (12 atoms, 135 k-points): from 22 s (bands at 168 k-points) to 92 s (bands at 1,171 k-points) on 16 vCPUs (AMD EPYC), summing to 5.1 min.", "BoltzTraP2, band interpolation and Boltzmann transport, 4 runs (12 atoms, 3 bands): from 3 s (69 irreducible k-points) to 9 s (1,171 irreducible k-points) on 4 vCPUs (AMD EPYC), summing to 20 s.", "Together these used 83 vCPU-minutes."]}}